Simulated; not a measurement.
{"formula": "Mn23C6", "space_group": "Fm-3m", "property": "surface energy and work function", "of": {"face": "(1 0 0)", "terminations": ["4 Mn, with 4 Mn at 0.62 Å and C at 1.02 Å beneath it as cut", "2 C, with 5 Mn at 0.09 Å beneath it as cut"]}, "method": {"name": "r²SCAN on a slab", "program": "dft"}, "notes": ["Those differ slightly, which adds to the error of any difference between the runs, and can by itself fail a check.", "The cut breaks 49.5 Mn–Mn (2.46 to 2.96 Å) and 21.2 Mn–C (2.02 to 2.26 Å) bonds per nm², for the two new faces together.", "The slab's two sides differ, so its energy and stress are their means, and any pair of numbers is in the order of the terminations.", "The slab is bare and stoichiometric. A learned potential (PET-OMat) chose its cut and starting positions, from which r²SCAN relaxed it, with its middle held.", "The remaining notes are on the crystal's structure and ground state.", "A non-collinear magnetic order, of which none was calculated, may be lower.", "r²SCAN can give a metal moments that are too large, or that the real one lacks, and can choose the wrong order.", "r²SCAN's large moments on Mn made several metals' volumes over 5% too large in our tests."], "caution": "Some of these results are doubtful; see the notes after them.", "structure": {"cell": {"a": 10.651}, "sites": [["Mn", "4a", 0, 0, 0], ["Mn", "8c", 0.25, 0.25, 0.25], ["Mn", "32f", 0.384, 0.384, 0.384], ["Mn", "48h", 0, 0.1687, 0.1687], ["C", "24e", 0.2832, 0, 0]], "relaxed_in": "r²SCAN", "starting_structure": "a measured one from the Crystallography Open Database", "slab": {"atoms": 58, "thickness_A": 10.7, "surface_cell": {"a": 7.52, "b": 7.52, "gamma": 90.0}}}, "values": {"mean_surface_energy_J_per_m2": null, "work_function_eV": null}, "ground_state": {"method": "r²SCAN", "program": "dft", "energy_above_hull_meV_per_atom": 94, "magnetic_order": "ferrimagnetic", "kind_of_order_is_decided_in_this_method": false}, "notes_on_the_results": {"notes": ["The slab, or the cell that it's set against, may not have kept the crystal's state of spins and orbitals. So its figures are unreliable, and none is given as a value.", "The remaining notes are on the crystal's structure and ground state.", "The magnetic order is undecided, since the lowest states are too close to rank with confidence.", "In its magnetic order, a distortion strains the crystal by up to 0.4% and shifts atoms by up to 0.10 Å, which is averaged out in the structure that is given."], "on_the_method": {"known_error": "None applies, since it gives no value."}}, "run_times": {"this_property": ["The learned potential PET-OMat, first guess at the structure, which DFT may not use (29 atoms): 14 s on 4 vCPUs (Intel Xeon).", "The learned potential PET-OMat, screening and relaxations of candidate slabs, 3 runs (at most 96 atoms): from 71 s (3 faces) to 99 s (1 face) on 16 vCPUs (AMD EPYC), summing to 4.0 min.", "r²SCAN relaxation in a fixed cell (58 atoms, 25 k-points, spin-polarised, cell with vacuum, 9 steps): 5.8 min on 16 vCPUs (AMD EPYC).", "r²SCAN single point, 2 runs (58 atoms, 64 k-points, spin-polarised, cell with vacuum): 33 to 35 min each on 16 vCPUs (AMD EPYC).", "r²SCAN single point (29 atoms, 704 k-points, spin-polarised): 4.9 min on 32 vCPUs (AMD EPYC).", "r²SCAN single point (29 atoms, 832 k-points, spin-polarised): 5.2 min on 16 vCPUs (AMD EPYC).", "r²SCAN relaxation in a fixed cell (58 atoms, 25 k-points, spin-polarised, cell with vacuum, 10 steps): 70 min on 16 vCPUs (Intel Xeon 6975P-C).", "r²SCAN relaxation in a fixed cell, 2 runs (87 atoms, 20 k-points, spin-polarised, cell with vacuum): 35 min (13 steps) and 38 min (17 steps) on 16 vCPUs (Intel Xeon).", "r²SCAN single point (87 atoms, 48 k-points, spin-polarised, cell with vacuum): 18 s on one H100 GPU.", "r²SCAN single point, 2 runs (spin-polarised): 5.3 min (29 atoms, 864 k-points) and 13 min (87 atoms, 48 k-points, cell with vacuum) on 16 vCPUs.", "Together these used 68 vCPU-hours and 18 s of an H100.", "These runs were for 4 cuts of its faces together."]}}